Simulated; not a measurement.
{"formula": "SrMnIrP2", "space_group": "I-4m2", "property": "orbital make-up of the electronic states", "method": {"name": "r²SCAN, with Löwdin's projections of the states", "program": "our DFT code", "known_error": "In our tests on 61 crystals, our DFT code and VASP agreed within 0.05 eV on a centre and 1 point on a share nine times in ten, but another choice of orbitals often changes a share by 10 to 60% of itself, and typically moves a centre by 0.1 eV, or by 0.3 for an early metal's d and 0.7 for a metal's p."}, "notes": ["Our DFT code projects the states on free atoms' orbitals, made orthogonal by Löwdin's method, and our own script averages over energy, so counts and shares are approximate.", "A shell's centre is the mean energy of the middle 80% of its filled states, over all its element's atoms, and its marks are the means around their 10% and 90% points. Its count includes its share of the bonds, so a formally empty shell has one too.", "Energies are from the Fermi level, and states are counted down to −12 eV, or −17 for P 3p. A shell may have gaps between its marks, so its centre is a mean and needn't be a level. Weight in a distant band can pull a mark far out, and the centre too.", "Densities of states are of both spins, and are converged to about 5%, except beside narrow peaks and in dips. Those at the Fermi level are averaged over about 0.1 eV, so beside a steep edge they take in its tail.", "The rest of the states lies in shells that aren't named, such as most elements' outer s, or in no orbital, as between the atoms. Most metals' empty p shells aren't projected on, so their neighbours' counts and shares take in part of that weight.", "The empty d shell of Sr is projected on for the shares, and not for the counts.", "The d shell of Sr is wide enough to take in part of the neighbours' states, so its weight at the Fermi level can be too high.", "These states are calculated without spin–orbit coupling, which would split Ir 5d.", "The remaining notes are on the crystal's structure and ground state.", "r²SCAN can give a metal moments that are too large, or that the real one lacks, and can choose the wrong order."], "structure": {"cell": {"a": 3.953, "c": 11.882}, "sites": [["Sr", "2a", 0, 0, 0], ["Mn", "2c", 0, 0.5, 0.25], ["Ir", "2d", 0, 0.5, 0.75], ["P", "4e", 0, 0, 0.3571]], "relaxed_in": "r²SCAN", "starting_structure": "a calculated one from the Alexandria database"}, "values": {"filled_shells": {"Mn 3d": {"electrons_per_atom": 5.8, "centre_eV": -2.57, "lower_mark_eV": -5.1, "upper_mark_eV": -0.6}, "Ir 5d": {"electrons_per_atom": 8.1, "centre_eV": -3.8, "lower_mark_eV": -6.3, "upper_mark_eV": -1.1}, "P 3p": {"electrons_per_atom": 4.0, "centre_eV": -4.3, "lower_mark_eV": -6.4, "upper_mark_eV": -1.1}}, "states_at_the_fermi_level_per_eV_per_atom": 0.28, "mean_states_per_eV_per_atom_in_ranges_from_the_fermi_level": {"−1.5 to 0 eV": 0.6, "−0.3 to 0 eV": 0.39, "0 to 0.3 eV": 0.3, "0 to 1.5 eV": 0.49}, "shares_at_the_fermi_level_percent": {"Mn 3d": 37, "Ir 5d": 30, "P 3p": 18, "Sr 4d": 7, "the rest": 8}, "states_at_the_fermi_level_per_eV_per_atom_of_its_element": {"Sr 4d": 0.1, "Mn 3d": 0.52, "Ir 5d": 0.42, "P 3p": 0.12}}, "ground_state": {"method": "r²SCAN", "program": "our DFT code", "energy_above_hull_meV_per_atom": 98, "magnetic_order": "antiferromagnetic"}, "notes_on_the_results": {"notes": ["Within 1.5 eV of the Fermi level the density of states, per eV and atom and averaged over about 0.1 eV, is highest (0.98) at −0.70 eV. It stays above half of that from −0.88 to −0.38 eV. Within 1.5 eV of the Fermi level it is lowest (0.24) at +0.05 eV."]}, "run_times": {"this_property": ["Our DFT code, r²SCAN single point with density of states, 2 runs (10 atoms, 7×7×7 k-mesh, 2,028-point k-mesh for the density of states, spin-polarised): 1.9 to 2.1 min each on 16 vCPUs (AMD EPYC).", "Of these, the runs added for the analysis of the shells (methods run: r²SCAN) used 30 vCPU-minutes.", "Of these, the runs added for the analysis of the Fermi level (methods run: r²SCAN) used 34 vCPU-minutes.", "A calculation may also rest on runs that weren't added for it."]}}